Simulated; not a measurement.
{"formula": "ScS", "space_group": "Fm-3m", "property": "dilute substitutional solute", "of": {"solute": "Nb", "on_the_site_of": "Sc"}, "method": {"name": "r²SCAN supercell, relaxed in a fixed cell and corrected for its strain", "program": "dft", "known_error": "In pure non-magnetic metals, plain r²SCAN missed 22 measured heats of solution by 0.13 eV on average and up to 0.5, 32 changes of volume by 0.6 Å³ and up to 3.8, with transition metals' the worst, and 18 bindings with a vacancy by 0.07 eV and up to 0.2, and all three heats at saturation were 0.3 to 0.7 eV too high; no compound was checked."}, "notes": ["One atom of Nb took the place of one of Sc in a supercell of 54 atoms that repeats every 11.0 Å, and the atoms were relaxed in the fixed cell.", "The remaining notes are on the crystal's structure and ground state.", "A real form can lie above another if it is made at high pressure or temperature. DFT can also misrank two forms, as r²SCAN puts rutile above anatase, and hcp Co above bcc."], "caution": "The crystal's structure or ground state is in some doubt; see the notes after the results.", "values": {"replaces": "Sc", "heat_of_solution_from_its_element_eV": 1.81, "chemical_potential_of_the_replaced_atom_for_that_heat_from_its_element_eV": -0.95, "heat_of_solution_at_saturation_eV": 1.81, "change_of_volume_Å3_per_solute_atom": -2.1, "strongest_binding_with_a_neighbouring_vacancy_that_is_not_rare_at_that_chemical_potential_eV": -0.04, "that_vacancy_is_of": "Sc"}, "structure": {"cell": {"a": 5.209}, "sites": [["Sc", "4a", 0, 0, 0], ["S", "4b", 0.5, 0.5, 0.5]], "relaxed_in": "r²SCAN", "starting_structure": "a calculated one from the Materials Project"}, "ground_state": {"method": "r²SCAN", "program": "dft", "energy_above_hull_meV_per_atom": 16, "magnetic_order": "none"}, "notes_on_the_results": {"notes": ["Its heat of solution on Sc is 1.81 eV, counted from bcc Nb (space group Im-3m). That is for the growth of the host that favours the solute most, with a chemical potential, counted from the element at 0 K, of −0.95 eV for Sc, in equilibrium with solid Sc₅S₆ from Alexandria. None of the compounds of Nb that were calculated would form first in that growth, so the heat at saturation is the same. The higher the heat at saturation, the less dissolves there. The other elements' sites weren't calculated, and may be cheaper.", "Relaxing moves the nearest atoms: 6 S by 0.02 Å outwards. The Nb stays on the site, and as nearest neighbours has 6 S at 2.62 Å. By the cell's stress and the host's bulk modulus, each atom of Nb would shrink the crystal by 2.1 Å³, or 12% of a mean atom's volume. The Nb has next to no moment.", "Its binding energy with a vacancy of Sc at 3.68 Å is −0.04 eV, so they repel. There the Nb, which is on Sc, moves 0.01 Å away from the empty site. With other neighbours it is 0.32 eV for S at 2.60 Å. Each is counted from the solute and the vacancy in cells of their own, with every cell corrected for its strain. A lone vacancy takes −0.08 eV on Sc and 0.98 eV on S, in the growth for which the heat of solution is given. A kind that takes over 0.3 eV more than the cheapest is rare, and its binding doesn't count.", "No site between the atoms was calculated. Each cell was relaxed again after the Nb, or a lone vacancy's neighbour, had been pushed 0.3 Å off its place, so that no symmetry could hold it. That lowered the cell's energy by 0.02 eV for the pair with a vacancy of Sc at 3.68 Å, and the results above are for that form. A lower form may still have been missed. Zero-point motion and the entropy of vibrations are left out.", "The remaining notes are on the crystal's structure and ground state.", "The crystal lies 16 meV per atom above another structure of this formula, one built by analogy with a form of ScTe, in space group P6_3/mmc."]}, "run_times": {"this_property": ["Choice of a supercell: 4 s on 16 vCPUs (AMD EPYC).", "r²SCAN single point (2 atoms, 18×18×18 k-mesh): 4 s on 4 vCPUs (AMD EPYC).", "r²SCAN single point, 2 runs (2 atoms, 18×18×18 k-mesh): 7 s each on 4 vCPUs (AMD EPYC).", "r²SCAN single point, 15 runs: from 8 s (53 atoms, 16 k-points, spin-polarised) to 3.7 min (53 atoms, 6×6×6 k-mesh) on 16 vCPUs (AMD EPYC), summing to 12 min.", "r²SCAN relaxation in a fixed cell, 16 runs (16 k-points): from 11 s (53 atoms, 6 steps) to 54 s (53 atoms, 7 steps) on 16 vCPUs (AMD EPYC), summing to 7.0 min.", "Together these used 5.2 vCPU-hours.", "Its runs, timed or not, include those on the perfect crystal, but not any shared ones behind its elements' energies and its competing phases."]}}